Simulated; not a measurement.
{"formula": "C3H4KN3OS3", "space_group": "P-1", "property": "Bader charges", "method": {"name": "r²SCAN+rVV10, with Bader's analysis of the density", "program": "our DFT code", "known_error": "In our tests on over 100 crystals, our DFT code's and VASP's mean charges of an element differed by 0.01 e in the median, and by about 0.3 e at most, in perchlorates, where our DFT code's match a calculation with all the electrons."}, "notes": ["Sites are numbered by element in the order of the structure's list, and are given only where an element's atoms differ by 0.05 e or more.", "A Bader charge is not an oxidation state: in a salt it's usually smaller, and in an alloy it also counts how the atoms share the space.", "Our own script averages the atoms' charges, and gives any maximum of the density on a bond between two like atoms of a non-metal or metalloid to those atoms.", "The remaining notes are on the crystal's structure and ground state.", "The gap in r²SCAN+rVV10 is typically 20 to 30% too narrow, by our tests."], "values": {"mean_charges_e": {"K": 0.87, "C": 0.75, "O": -1.24, "N": -1.31, "H": 0.55, "S": -0.04}, "charges_of_unlike_sites_e": {"N1": -1.33, "N2": -1.28, "N3": -1.33, "N4": -1.32, "N5": -1.27, "N6": -1.32, "H1": 0.5, "H2": 0.59, "H3": 0.59, "H4": 0.5, "H5": 0.5, "H6": 0.59, "H7": 0.5, "H8": 0.59, "S1": -0.09, "S2": -0.06, "S3": 0.04, "S4": -0.02, "S5": -0.07, "S6": -0.04}, "mean_basin_volumes_Å3": {"K": 21.4, "C": 7.1, "O": 19.9, "N": 13.5, "H": 2.5, "S": 30.0}}, "structure": {"cell": {"a": 7.143, "b": 10.264, "c": 11.563, "alpha": 75.94, "beta": 81.53, "gamma": 88.87}, "sites": [["K", "2i", 0.2247, 0.3727, 0.4035], ["K", "2i", 0.2298, 0.5652, 0.0482], ["C", "2i", 0.0781, 0.2353, 0.0998], ["C", "2i", 0.1903, 0.0272, 0.0592], ["C", "2i", 0.2253, 0.027, 0.5206], ["C", "2i", 0.2599, 0.2396, 0.9164], ["C", "2i", 0.3266, 0.8146, 0.4825], ["C", "2i", 0.4056, 0.0252, 0.3381], ["O", "2i", 0.0563, 0.5906, 0.2891], ["O", "2i", 0.4793, 0.4132, 0.1694], ["N", "2i", 0.087, 0.098, 0.1301], ["N", "2i", 0.1626, 0.3059, 0.992], ["N", "2i", 0.2402, 0.8895, 0.5554], ["N", "2i", 0.2742, 0.1025, 0.9516], ["N", "2i", 0.3113, 0.0943, 0.412], ["N", "2i", 0.407, 0.8866, 0.3729], ["H", "2i", 0.0196, 0.0445, 0.2131], ["H", "2i", 0.0872, 0.682, 0.2891], ["H", "2i", 0.0748, 0.4044, 0.7261], ["H", "2i", 0.1759, 0.8385, 0.6397], ["H", "2i", 0.3503, 0.0519, 0.8934], ["H", "2i", 0.4301, 0.5397, 0.7996], ["H", "2i", 0.4802, 0.8342, 0.3156], ["H", "2i", 0.4943, 0.6832, 0.8074], ["S", "2i", 0.0433, 0.6865, 0.8004], ["S", "2i", 0.1036, 0.106, 0.6191], ["S", "2i", 0.2136, 0.8617, 0.1024], ["S", "2i", 0.3339, 0.6468, 0.5255], ["S", "2i", 0.3683, 0.3192, 0.7779], ["S", "2i", 0.4712, 0.8995, 0.7967]], "relaxed_in": "r²SCAN+rVV10", "starting_structure": "a measured one from the Crystallography Open Database"}, "ground_state": {"method": "r²SCAN+rVV10", "program": "our DFT code", "energy_above_hull_meV_per_atom": 79, "magnetic_order": "none"}, "run_times": {"this_property": ["Our DFT code, r²SCAN+rVV10 single point with Bader charges (60 atoms, 54 k-points): 58 s on 16 vCPUs (AMD EPYC)."]}}